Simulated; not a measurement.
{"formula": "Ac2H2TeSe", "space_group": "P-3m1", "property": "orbital make-up of the electronic states", "method": {"name": "r²SCAN, with Löwdin's projections of the states", "program": "our DFT code", "known_error": "In our tests on 61 crystals, our DFT code and VASP agreed within 0.05 eV on a centre and 1 point on a share nine times in ten, but another choice of orbitals often changes a share by 10 to 60% of itself, and typically moves a centre by 0.1 eV, or by 0.3 for an early metal's d and 0.7 for a metal's p."}, "notes": ["Our DFT code projects the states on free atoms' orbitals, made orthogonal by Löwdin's method, and our own script averages over energy, so counts and shares are approximate.", "A shell's centre is the mean energy of the middle 80% of its filled states, over all its element's atoms, and its marks are the means around their 10% and 90% points. Its count includes its share of the bonds, so a formally empty shell has one too.", "Energies are from the valence-band top, and states are counted down to −12 eV, or −17 for Ac 6d, Te 5s, Te 5p and Se 4p. A shell may have gaps between its marks, so its centre is a mean and needn't be a level. Weight in a distant band can pull a mark far out, and the centre too.", "The shares of the highest filled and the lowest empty state are means over any states that are degenerate with them. Those within 0.3 eV can differ, since a flatter band nearby can outweigh that state.", "The rest of the states lies in shells that aren't named, such as most elements' outer s, or in no orbital, as between the atoms. Most metals' empty p shells aren't projected on, so their neighbours' counts and shares take in part of that weight.", "The d shell of Ac is wide enough to take in part of the neighbours' states, so its weight in the filled states can be too high.", "The f shell of Ac is empty in the free atom, so its count is mixed in from other states, and its weight in the filled states depends much on the projection.", "r²SCAN puts the empty f levels of Ac too low, so their share of the lowest empty states can be too high.", "These states are calculated without spin–orbit coupling, which would split Se 4p and Te 5p.", "The remaining notes are on the crystal's structure and ground state.", "The gap in r²SCAN is typically 20 to 30% too narrow, by our tests.", "With spin–orbit coupling a gap in r²SCAN is usually too narrow, so it needn't be nearer the real one than the gap without."], "values": {"filled_shells": {"Ac 6d": {"electrons_per_atom": 1.9, "centre_eV": null, "lower_mark_eV": null, "upper_mark_eV": -0.5}, "Ac 5f": {"electrons_per_atom": 0.4, "centre_eV": -1.55, "lower_mark_eV": -7.9, "upper_mark_eV": -0.3}, "H 1s": {"electrons_per_atom": 1.1, "centre_eV": -1.67, "lower_mark_eV": -3.1, "upper_mark_eV": -0.5}, "Te 5s": {"electrons_per_atom": 1.6, "centre_eV": -9.37, "lower_mark_eV": -10.1, "upper_mark_eV": -9.3}, "Te 5p": {"electrons_per_atom": 4.4, "centre_eV": -0.95, "lower_mark_eV": -2.5, "upper_mark_eV": -0.2}, "Se 4p": {"electrons_per_atom": 4.5, "centre_eV": -1.59, "lower_mark_eV": -2.9, "upper_mark_eV": -0.7}}, "shares_within_0.3_eV_of_the_valence_band_top_percent": {"Te 5p": 67, "Ac 6d": 16, "Ac 5f": 7, "Se 4p": 6, "H 1s": 4, "the rest": 1}, "shares_within_0.3_eV_of_the_conduction_band_bottom_percent": {"Ac 6d": 64, "Ac 5f": 20, "H 1s": 3, "Te 5p": 2, "Te 5s": 2, "Se 4p": 1, "the rest": 9}, "shares_of_the_highest_filled_state_percent": {"Te 5p": 74, "Ac 6d": 19, "Ac 5f": 6, "Se 4p": 1}, "shares_of_the_lowest_empty_state_percent": {"Ac 6d": 67, "Ac 5f": 19, "H 1s": 3, "Te 5s": 2, "the rest": 9}}, "structure": {"cell": {"a": 4.36, "c": 8.689}, "sites": [["Ac", "2d", "1/3", "2/3", 0.2644], ["H", "2d", "1/3", "2/3", 0.7368], ["Te", "1a", 0, 0, 0], ["Se", "1b", 0, 0, 0.5]], "relaxed_in": "r²SCAN", "starting_structure": "a calculated one from the Alexandria database"}, "ground_state": {"method": "r²SCAN", "program": "our DFT code", "energy_above_hull_meV_per_atom": 3, "magnetic_order": "none"}, "notes_on_the_results": {"notes": ["Part of Ac 6d lies far down, among the s bands, which pull its lower mark down to −9.1 eV, and can pull its centre too, which comes out at −2.17 eV, so neither is given as a value."]}, "run_times": {"this_property": ["Our DFT code, r²SCAN single point with density of states (6 atoms, 147 k-points, 1,575-point k-mesh for the density of states): 15 s on 16 vCPUs (Intel Xeon)."]}}